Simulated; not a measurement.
{"formula": "SrC2", "space_group": "I4/mmm", "property": "lattice thermal conductivity", "of": {"temperature_K": 300}, "method": {"name": "harmonic phonons by finite displacements in r²SCAN", "program": "Our DFT code for the forces and phonopy 4.13 for the interpolation, with our own scripts for the force constants and sums", "known_error": "In our tests of r²SCAN, 11 of 136 crystals with a measured structure had an imaginary mode, and in 7 crystals whose lowest mode was at 20i to 73i cm⁻¹, VASP's lay within 9 cm⁻¹ of it."}, "notes": ["Wavevectors q are in the reciprocal axes of the conventional cell.", "The remaining notes are on the crystal's structure and ground state.", "The gap in r²SCAN is typically 20 to 30% too narrow, by our tests."], "structure": {"cell": {"a": 4.101, "c": 6.806}, "sites": [["Sr", "2a", 0, 0, 0], ["C", "4e", 0, 0, 0.408]], "relaxed_in": "r²SCAN", "starting_structure": "a calculated one from the Materials Project"}, "values": {"conductivity_W_per_m_K": null}, "ground_state": {"method": "r²SCAN", "program": "our DFT code", "energy_above_hull_meV_per_atom": 11, "magnetic_order": "none"}, "notes_on_the_results": {"notes": ["No conductivity was calculated, since the Boltzmann equation needs every phonon to be real.", "There are imaginary modes at 4 of the 21 wavevectors that were calculated. The lowest calculated mode is 58i cm⁻¹ at q = (1/2, 1/2, 0). It has 100% of its kinetic energy on C, and moves the atoms mostly perpendicular to c. C moves furthest. So the crystal would distort at 0 K, unless zero-point motion prevents it. Heat can make such a structure stable, which harmonic phonons can't show."]}, "run_times": {"this_property": ["Our DFT code, r²SCAN single point, 13 runs: from 6 s (3 atoms, 8×8×8 k-mesh) to 16 s (6 atoms, 256 k-points) on 4 vCPUs (AMD EPYC), summing to 2.8 min.", "Our DFT code, r²SCAN single point, 47 runs: from 6 s (12 atoms, 128 k-points) to 20 s (24 atoms, 64 k-points) on 16 vCPUs (AMD EPYC), summing to 11 min.", "Our DFT code, r²SCAN DFPT permittivity and Born charges with their ground state (3 atoms, 245 k-points, further k-points of its own for the field's response): 8 s on 4 vCPUs (AMD EPYC).", "phonopy, phonon spectrum and thermal properties from given force constants (3 atoms): 3 s on 4 vCPUs (AMD EPYC).", "phonopy, phonon density of states from given force constants (3 atoms): 4 s on 4 vCPUs (AMD EPYC).", "Together these used 3.2 vCPU-hours."]}}